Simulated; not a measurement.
{"formula": "ZrTi2O6", "space_group": "Cm", "property": "Pockels effect", "method": {"name": "r²SCAN perturbation theory for χ⁽²⁾, the Raman tensors, the Born charges and the vibrations at Γ, in a clamped cell at 0 K and at low optical frequency", "program": "The DFT code, with our own scripts for combining those by Veithen, Gonze and Ghosez's formula", "known_error": "In our tests on ten bulk crystals with gaps over 1.5 eV in r²SCAN, a main entry was typically 16% from the measured one and 0.6 to 1.3 times it, but three or four times off against films of AlN and GaN, and other entries were rougher."}, "notes": ["r is in Voigt's notation, with x along a, y along b and z normal to both. Symmetry gives the entries that aren't listed, and all change sign in the inverted crystal.", "Each largest value is over all polarisations of the light and directions of the field. The field's sense, which isn't given, is the one that makes r positive, and its parts' signs follow that.", "A field E changes the refractive index n by −n³rE/2.", "The electrons' and the ions' parts are given for the six largest entries only.", "The remaining notes are on the crystal's structure and ground state.", "In a wide-gap oxide of Ti, V, Nb, Ta, Mo or W, the gap in r²SCAN is typically 0 to 15% below the measured edge of absorption, by our tests."], "values": {"largest_r_pm_per_V": 11.1, "largest_n3r_pm_per_V": 140, "largest_n3r_over_the_permittivity_along_the_field_pm_per_V": 3.8, "of_the_largest_r": {"light_polarised": "at θ = 46° from z and φ = 77° from x", "field": "at θ = 61° from z and φ = 80° from x", "electrons_part_pm_per_V": 1.23, "ions_part_pm_per_V": 9.9, "clamped_permittivity_along_the_field": 40.0, "vibrations_that_give_most": [{"frequency_cm-1": 100, "part_pm_per_V": 3.47, "kinetic_energy": "61% on Zr, 19% on O and 19% on Ti"}, {"frequency_cm-1": 264, "part_pm_per_V": 2.2, "kinetic_energy": "72% on O and 28% on Ti"}, {"frequency_cm-1": 146, "part_pm_per_V": 1.2, "kinetic_energy": "47% on O and 46% on Zr"}]}, "of_the_largest_n3r_over_the_permittivity": {"light_polarised": "at θ = 50° from z and φ = 80° from x", "field": "at θ = 44° from z and φ = 116° from x", "refractive_index": 2.328, "r_pm_per_V": 9.36, "electrons_part_pm_per_V": 1.14, "ions_part_pm_per_V": 8.22, "clamped_permittivity_along_the_field": 31.1, "vibrations_that_give_most": [{"frequency_cm-1": 100, "part_pm_per_V": 2.45, "kinetic_energy": "61% on Zr, 19% on O and 19% on Ti"}, {"frequency_cm-1": 264, "part_pm_per_V": 1.58, "kinetic_energy": "72% on O and 28% on Ti"}]}, "r_pm_per_V": {"r42": 9.41, "r11": 6.12, "r23": 5.3, "r33": 5.3, "r31": 2.23, "r62": 1.99, "r13": 1.76, "r51": 1.49, "r53": 0.6, "r21": 0.2}, "electrons_parts_pm_per_V": {"r42": 1.05, "r11": 1.08, "r23": 0.97, "r33": 0.43, "r31": -0.08, "r62": 0.1}, "ions_parts_pm_per_V": {"r42": 8.36, "r11": 5.04, "r23": 4.33, "r33": 4.87, "r31": 2.31, "r62": 1.89}, "refractive_indices_for_light_polarised": {"at θ = 26° from z and φ = 180° from x": 2.248, "at θ = 64° from z and φ = 0° from x": 2.355, "along b": 2.362}}, "structure": {"cell": {"a": 9.819, "b": 3.653, "c": 6.625, "beta": 118.86}, "sites": [["Zr", "2a", 0, 0, 0], ["Ti", "2a", 0.1547, 0, 0.6007], ["Ti", "2a", 0.7991, 0, 0.3573], ["O", "2a", 0.2382, 0, 0.3471], ["O", "2a", 0.3344, 0, 0.8723], ["O", "2a", 0.6215, 0, 0.0568], ["O", "2a", 0.6812, 0, 0.5496], ["O", "2a", 0.9464, 0, 0.2632], ["O", "2a", 0.9913, 0, 0.6725]], "relaxed_in": "r²SCAN", "starting_structure": "a calculated one from the Alexandria database"}, "ground_state": {"method": "r²SCAN", "program": "dft", "energy_above_hull_meV_per_atom": 45, "magnetic_order": "none"}, "notes_on_the_results": {"notes": ["The electrons' response keeps r²SCAN's own gap, which is about 3.4 eV on its k-mesh, though a mesh can miss the band edges. The cell is clamped, as above its acoustic resonances, so the part that a piezoelectric strain adds is left out.", "The product n³r is largest for about the same light and field as r.", "The remaining notes are on the crystal's structure and ground state.", "Another structure of this formula, one from the Materials Project in space group P1, lies 12 meV per atom below the crystal."]}, "run_times": {"this_property": ["r²SCAN DFPT Raman tensors and χ⁽²⁾ with their ground state (9 atoms, 75 k-points, further k-points of its own for the field's response): 51 s on 16 vCPUs (AMD EPYC).", "r²SCAN DFPT Γ-point phonons, permittivity and Born charges with their ground state (9 atoms, 108 k-points, further k-points of its own for the field's response): 14 s on 16 vCPUs (AMD EPYC).", "Together these used 17 vCPU-minutes."]}}